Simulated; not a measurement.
{"formula": "Gd2Cr2C3", "space_group": "C2/m", "property": "magnetic ground state among collinear orders", "method": {"name": "r²SCAN", "program": "dft", "known_error": "On metals of V to Ni other than oxides and halides in our tests, it told rightly whether a magnet has a net moment or is an antiferromagnet in 82 of 96, made strong magnets' net moments 14% too large on average, and gave moments to 13 of 22 that have no magnetic order. Its competing phases and elements may have used one too. Put on one zero, their energies agreed within 0.13 meV per atom in nine of ten, but about one magnetic run in fifty ended in another state."}, "notes": ["The moments are spins alone, and a site's is that within a sphere whose radius is about 0.4 of its atom's shortest bond.", "A label such as C1 counts that element's sites, in the structure's order.", "r²SCAN puts the magnetic metals Cr, Fe and Co too low in energy beside many of their compounds, so one that has been made can seem unstable, most of all where that element is among its competing phases.", "r²SCAN can give a metal moments that are too large, or that the real one lacks, and can choose the wrong order."], "caution": "Some of these results are doubtful; see the notes after them.", "values": {"magnetic_order": "antiferromagnetic", "kind_of_order_is_decided_in_this_method": false, "net_moment_μB_per_formula_unit": 0.0, "site_moments_μB": {"Gd": [6.97, -6.97], "Cr": [0.81, -0.81], "C1": [0.07, -0.07], "C2": [0.05, -0.05]}, "list_of_orders": [{"order": "the ground state's order (spins opposed in all of the Cr–Cr pairs at 2.62 Å, none at 4.75 Å, none of the Gd–Gd pairs at 3.66 Å and none of the Cr–Gd pairs at 3.01 Å)", "energy_meV_per_magnetic_atom": -6.8}, {"order": "spins opposed in all of the Cr–Cr pairs at 2.62 Å, all at 4.75 Å, none of the Gd–Gd pairs at 3.66 Å and none of the Cr–Gd pairs at 3.01 Å", "energy_meV_per_magnetic_atom": -6.1}, {"order": "Cr opposed to Gd (spins opposed in none of the Cr–Cr pairs at 2.62 Å, none at 4.75 Å, none of the Gd–Gd pairs at 3.66 Å and all of the Cr–Gd pairs at 3.01 Å)", "energy_meV_per_magnetic_atom": -4.7}, {"order": "parallel spins (0.6 μB on Cr)", "energy_meV_per_magnetic_atom": 0}]}, "structure": {"cell": {"a": 10.396, "b": 3.428, "c": 5.611, "beta": 105.18}, "sites": [["Gd", "4i", 0.3963, 0, 0.6807], ["Cr", "4i", 0.1575, 0, 0.8943], ["C", "2a", 0, 0, 0], ["C", "4i", 0.2899, 0, 0.2236]], "relaxed_in": "r²SCAN", "starting_structure": "a calculated one from the Materials Project"}, "ground_state": {"method": "r²SCAN", "program": "dft", "energy_above_hull_meV_per_atom": 10}, "notes_on_the_results": {"notes": ["By their coarse meshes of k-points, the list's energies can be several meV off.", "The magnetic order is undecided, since the lowest states are too close to rank with confidence. One of them has a net moment of 12.6 μB per formula unit, and the values are for another. Cr spins are opposed in all of the Cr–Cr pairs at 2.62 Å and in none at 3.43 Å. Gd spins are parallel out to 3.43 Å, and opposed in all of the Gd–Gd pairs at 3.62 Å and in none at 3.67 Å. The spins form alternating (010) layers, 1.7 Å apart.", "This is the lowest state found from 30 collinear starts. The list's distances and energies, per Gd or Cr atom, are from rougher runs with fewer k-points, on the structure relaxed from parallel spins. With the two compared states relaxed and with the full k-points, this state lies 8.2 meV per Gd or Cr atom below parallel spins. The list leaves out further states, from −2.2 up."]}}